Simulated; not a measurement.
{"formula": "Al2GeO5", "space_group": "P-1", "property": "point defect", "of": {"defect": "O vacancy", "site": ["O", "2i", 0.2519, 0.5117, 0.7326]}, "method": {"name": "r²SCAN supercell at one k-point, searched from several starting structures in PBEsol, corrected for its size, and set against HSE06's band edges", "program": "VASP 6.6.1, with our DFT code for the band edges and the permittivity, and pydefect 0.10.1 for the correction", "known_error": "Seven anion vacancies' levels were 0.6 eV from measured ones on average; formation energies were 0.5 eV off for Schottky and Frenkel pairs, nearly all in halides, and a like calculation of neutral oxygen vacancies was 0.8 eV off."}, "notes": ["The remaining notes are on the crystal's structure and ground state.", "The gap in r²SCAN is typically 20 to 30% too narrow, by our tests."], "caution": "Some of these results are doubtful; see the notes after them.", "values": {"host_band_gap_eV": 6.04, "stable_charges": [2, 0], "further_charges_may_be_stable": true, "transition_levels": [{"charges": "+2/0", "above_valence_band_eV": 2.6, "below_conduction_band_eV": 3.44}], "formation_energy_with_fermi_level_at_valence_band_top_eV": {"+2": -3.2, "+1": -0.2, "0": 2.01}, "formation_energy_with_fermi_level_in_mid_gap_eV": 2.01, "growth_for_these_energies": {"favours_the_defect": "most", "chemical_potentials_from_elements_at_0_K_eV": {"O": -2.77}, "in_equilibrium_with": ["elemental Ge", "solid Al₂O₃ from the Materials Project"]}, "opposite_growth": {"chemical_potentials_from_elements_at_0_K_eV": {"O": -1.1}, "in_equilibrium_with": ["O₂ gas at 1000 K and 1 bar"], "adds_to_formation_energy_eV": 1.68}, "capture_of_a_carrier": {"charge_before": 2, "captures": "electron", "zero_phonon_line_eV": 3.04, "relaxation_energy_eV": 2.59, "mean_phonon_energy_meV": 19, "huang_rhys_factor": 138.3, "classical_barrier_to_nonradiative_capture_eV": 0.02, "emission_peak_if_radiative_eV": null, "emission_width_at_300_K_eV": null}}, "structure": {"cell": {"a": 5.641, "b": 7.262, "c": 8.03, "alpha": 73.91, "beta": 89.86, "gamma": 78.86}, "sites": [["Al", "2i", 0.0446, 0.3177, 0.2971], ["Al", "2i", 0.1409, 0.9025, 0.3898], ["Al", "2i", 0.3392, 0.1078, 0.0885], ["Al", "2i", 0.4484, 0.7083, 0.6974], ["Ge", "2i", 0.2059, 0.7015, 0.066], ["Ge", "2i", 0.309, 0.2944, 0.6679], ["O", "2i", 0.048, 0.2918, 0.0597], ["O", "2i", 0.0583, 0.2833, 0.5475], ["O", "2i", 0.1367, 0.8826, 0.631], ["O", "2i", 0.1639, 0.8989, 0.159], ["O", "2i", 0.2519, 0.5117, 0.7326], ["O", "2i", 0.258, 0.4882, 0.2438], ["O", "2i", 0.3215, 0.1185, 0.3183], ["O", "2i", 0.3732, 0.1029, 0.8625], ["O", "2i", 0.4425, 0.7256, 0.4607], ["O", "2i", 0.4465, 0.7171, 0.9284]], "relaxed_in": "r²SCAN", "starting_structure": "a guess, made by putting other elements into another crystal's structure, and relaxing or resizing it with learned potentials"}, "ground_state": {"method": "r²SCAN", "program": "our DFT code", "energy_above_hull_meV_per_atom": 0, "magnetic_order": "none"}, "notes_on_the_results": {"notes": ["Charges from +2 to 0 were calculated, in a supercell of 96 atoms whose images lie 9.8 Å apart. There, at one mean-value k-point, away from Γ, VASP relaxed nine defect structures with PBEsol, and then, with r²SCAN, the best at each charge that the defect held. A relaxation stops, often at its first step in the second functional, once it is predicted to gain under 4 meV more in the first or 8 meV in the second, and that gain is counted. One that runs out of steps may have up to 50 meV left. The size correction (after Kumagai and Oba) uses a static permittivity of 8.0 to 9.1 by axis. Of three sites it is on the one that is lowest at a charge of +2, by 0.31 and 0.37 eV in PBEsol. Its other charges were started only there, and on another site its levels may differ. Of the ten sites that O has, only three were calculated.", "Aligned by the mean electrostatic potential, HSE06's valence-band top lies 0.91 eV below r²SCAN's, and its conduction-band bottom 0.26 eV above r²SCAN's, whose gap is 4.87 eV with the supercell's settings. Unless it is said below, a deep level stays put while those edges move, so its depth changes by that edge's shift.", "The level (+2/0) takes more than one electron at once (negative U), and there the charge +1 lies 0.40 eV higher.", "At a charge of +2, one Ge atom nearby moves 1.3 Å away from the site, and then has 5 O at 1.77 to 2.13 Å. At a charge of 0, its nearest Ge (at first 1.77 Å away) moves about 0.3 Å inwards, and its 2 nearest Al (at first 1.85 to 1.93 Å away) move about 0.1 Å outwards.", "At a charge of +2 the defect can capture an electron from the conduction-band bottom, which frees 3.04 eV. The atoms then move, by 11.6 amu^½ Å in mass-weighted distance, and give 2.59 eV to phonons, so the emission peaks at 0.44 eV. Of that relaxation, 0.24 eV is the correction for the cell's size, mostly for the ions' polarisation beyond it. The motion and its forces are only those within the cell. By the forces that set off that motion, the phonons' mean energy is 19 meV, and so the Huang–Rhys factor is 138. That makes the band 0.52 eV wide at half its height in the cold, and 0.88 eV at 300 K. The two states' parabolas cross 0.02 eV up, which is the classical barrier to capture without light. Any error in HSE06's gap passes into these energies. This capture is at the level (+2/+1), 3.00 eV above the valence-band top and 3.04 eV below the conduction-band bottom. That isn't among the levels above, since the state at a charge of +1 misses being stable by 0.40 eV where it comes nearest. In that state, with one unpaired electron and 40% of the atoms' spin on one Ge, its nearest Ge (at first 1.77 Å away) moves by under 0.05 Å on average, and its 2 nearest Al (at first 1.85 to 1.93 Å away) move about 0.2 Å outwards. Stiff modes rule the phonons' mean energy, so the Huang–Rhys factor is a lower bound. By these energies so much of what the capture frees goes to phonons that it would hardly give light, so its peak and width are only for information. The electron is taken from its band's edge, though by this method it first traps itself in this crystal, by perhaps 0.25 eV, which would lower the zero-phonon line by as much. In our tests in GaN, this method's emission peaks were 0.15 to 0.9 eV too low.", "No run was made at a negative charge, since the search stops where PBEsol shows no level of the defect's own for more electrons, so such a state isn't ruled out.", "O₂ is taken as no richer than at 1000 K and 1 bar, and all else is at 0 K. With the Fermi level less than 1.60 eV above the valence-band top its energy is below zero, so it would form until it had pushed the Fermi level back.", "Only the nearest neighbours are listed, so longer bonds may be left out. HSE06 often makes so wide a gap too narrow, by a few tenths of an eV or, in the widest, by over 2 eV, so levels may lie further from one edge or both than is given, and one just inside the true gap may be missed. The edges' error also passes into the formation energies of charged states, and of those with a shallow or localised carrier."]}, "run_times": {"this_property": ["Our DFT code, r²SCAN single point (32 atoms, 36 k-points): 13 s on 16 vCPUs (Intel Xeon).", "Our DFT code, HSE06 single point with band energies (32 atoms, 18 k-points, bands at 1 k-point): 76 s on 16 vCPUs (Intel Xeon).", "Our DFT code, r²SCAN single point with band energies (32 atoms, 60 k-points, bands at 4 k-points): 10 s on 16 vCPUs (Intel Xeon).", "Our DFT code, r²SCAN DFPT Γ-point phonons, permittivity and Born charges with their ground state (32 atoms, 36 k-points, further k-points of its own for the field's response): 1.8 min on 16 vCPUs (AMD EPYC).", "pydefect, finite-size charge corrections, 10 runs: 2 to 3 s each on 4 vCPUs, summing to 22 s.", "Its runs, timed or not, include those on the perfect crystal, and any on an element, but not those behind its hull of competing phases."]}}